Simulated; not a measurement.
{"formula": "AgSiF5", "space_group": "C2/c", "property": "infrared spectrum", "method": {"name": "r²SCAN, from the harmonic vibrations at Γ and the Born charges", "program": "dft", "known_error": "In our tests of r²SCAN on 200 measured infrared and Raman lines of 41 crystals, half of the frequencies were within 1.6% and nine in ten within 7%, soft ones worst, but no intensity was compared with a measurement."}, "notes": ["By symmetry, the optical modes are 8Ag + 10Bg, seen in Raman spectra alone; and 10Au + 11Bu, seen in infrared spectra alone.", "Only a few kinds of bond are examined in naming a mode's motion, so it may also stretch others.", "The lines are at their harmonic, transverse frequencies. Stability away from Γ wasn't calculated. Intensities are areas, averaged over directions and for a mole of the formula as it's written. A relative one has the largest as 100, and is null where symmetry forbids the line. Brackets give the direction of the field that is absorbed. Only the main shares of the kinetic energy are given.", "The remaining notes are on the crystal's structure and ground state.", "r²SCAN puts Cu's and Ag's filled d levels too high, so such a compound's gap is typically 1 to 2 eV too narrow, and can close."], "values": {"infrared_active_lines": 21, "strongest_line_cm-1": 284, "its_intensity_km_per_mol": 714, "total_intensity_km_per_mol": 2346, "highest_polar_longitudinal_frequency_cm-1": 891, "lines": [{"frequency_cm-1": 48, "symmetry": "Bg", "relative_intensity": null, "raman_active": true, "kinetic_energy": "F 64%, Ag 36%"}, {"frequency_cm-1": 68, "symmetry": "Bg", "relative_intensity": null, "raman_active": true, "kinetic_energy": "F 51%, Ag 49%"}, {"frequency_cm-1": 81, "symmetry": "Ag", "relative_intensity": null, "raman_active": true, "kinetic_energy": "Ag 99%"}, {"frequency_cm-1": 86, "symmetry": "Bu (⊥ b)", "relative_intensity": 2, "raman_active": false, "kinetic_energy": "Ag 49%, F 37%"}, {"frequency_cm-1": 94, "symmetry": "Au (∥ b)", "relative_intensity": 4, "raman_active": false, "kinetic_energy": "Ag 52%, F 38%"}, {"frequency_cm-1": 98, "symmetry": "Bg", "relative_intensity": null, "raman_active": true, "kinetic_energy": "F 58%, Ag 42%"}, {"frequency_cm-1": 99, "symmetry": "Ag", "relative_intensity": null, "raman_active": true, "kinetic_energy": "F 99%"}, {"frequency_cm-1": 110, "symmetry": "Bg", "relative_intensity": null, "raman_active": true, "kinetic_energy": "Ag 72%, F 28%"}, {"frequency_cm-1": 127, "symmetry": "Bu (⊥ b)", "relative_intensity": 7, "raman_active": false, "kinetic_energy": "Ag 52%, F 40%"}, {"frequency_cm-1": 165, "symmetry": "Bu (⊥ b)", "relative_intensity": 2, "raman_active": false, "kinetic_energy": "F 77%, Si 19%"}, {"frequency_cm-1": 169, "symmetry": "Ag", "relative_intensity": null, "raman_active": true, "kinetic_energy": "F 100%"}, {"frequency_cm-1": 173, "symmetry": "Au (∥ b)", "relative_intensity": 0, "raman_active": false, "kinetic_energy": "F 81%, Si 18%"}, {"frequency_cm-1": 224, "symmetry": "Bu (⊥ b)", "relative_intensity": 0, "raman_active": false, "kinetic_energy": "F 98%"}, {"frequency_cm-1": 236, "symmetry": "Au (∥ b)", "relative_intensity": 0, "raman_active": false, "kinetic_energy": "F 98%"}, {"frequency_cm-1": 240, "symmetry": "Bg", "relative_intensity": null, "raman_active": true, "kinetic_energy": "F 100%"}, {"frequency_cm-1": 254, "symmetry": "Au (∥ b)", "relative_intensity": 1, "raman_active": false, "kinetic_energy": "F 89%"}, {"frequency_cm-1": 265, "symmetry": "Ag", "relative_intensity": null, "raman_active": true, "kinetic_energy": "F 100%"}, {"frequency_cm-1": 284, "symmetry": "Bu (⊥ b)", "relative_intensity": 100, "raman_active": false, "kinetic_energy": "Si 73%, F 27%", "motion": "stretches Si–F"}, {"frequency_cm-1": 295, "symmetry": "Bu (⊥ b)", "relative_intensity": 1, "raman_active": false, "kinetic_energy": "F 100%"}, {"frequency_cm-1": 339, "symmetry": "Au (∥ b)", "relative_intensity": 0, "raman_active": false, "kinetic_energy": "F 97%"}, {"frequency_cm-1": 397, "symmetry": "Bg", "relative_intensity": null, "raman_active": true, "kinetic_energy": "F 100%"}, {"frequency_cm-1": 423, "symmetry": "Ag", "relative_intensity": null, "raman_active": true, "kinetic_energy": "F 100%"}, {"frequency_cm-1": 427, "symmetry": "Bu (⊥ b)", "relative_intensity": 0, "raman_active": false, "kinetic_energy": "F 80%, Si 20%"}, {"frequency_cm-1": 432, "symmetry": "Ag", "relative_intensity": null, "raman_active": true, "kinetic_energy": "F 100%"}, {"frequency_cm-1": 434, "symmetry": "Bg", "relative_intensity": null, "raman_active": true, "kinetic_energy": "F 100%"}, {"frequency_cm-1": 452, "symmetry": "Au (∥ b)", "relative_intensity": 0, "raman_active": false, "kinetic_energy": "F 79%, Si 21%"}, {"frequency_cm-1": 474, "symmetry": "Bg", "relative_intensity": null, "raman_active": true, "kinetic_energy": "F 100%", "motion": "stretches Si–F"}, {"frequency_cm-1": 474, "symmetry": "Bu (⊥ b)", "relative_intensity": 12, "raman_active": false, "kinetic_energy": "F 80%, Si 20%"}, {"frequency_cm-1": 487, "symmetry": "Au (∥ b)", "relative_intensity": 5, "raman_active": false, "kinetic_energy": "F 83%, Si 17%"}, {"frequency_cm-1": 518, "symmetry": "Ag", "relative_intensity": null, "raman_active": true, "kinetic_energy": "F 100%", "motion": "stretches Si–F"}, {"frequency_cm-1": 525, "symmetry": "Bg", "relative_intensity": null, "raman_active": true, "kinetic_energy": "F 100%", "motion": "stretches Si–F"}, {"frequency_cm-1": 571, "symmetry": "Bu (⊥ b)", "relative_intensity": 14, "raman_active": false, "kinetic_energy": "F 99%", "motion": "stretches Si–F"}, {"frequency_cm-1": 642, "symmetry": "Au (∥ b)", "relative_intensity": 4, "raman_active": false, "kinetic_energy": "Si 86%", "motion": "stretches Si–F"}, {"frequency_cm-1": 669, "symmetry": "Ag", "relative_intensity": null, "raman_active": true, "kinetic_energy": "F 100%", "motion": "stretches Si–F"}, {"frequency_cm-1": 698, "symmetry": "Bg", "relative_intensity": null, "raman_active": true, "kinetic_energy": "F 100%", "motion": "stretches Si–F"}, {"frequency_cm-1": 783, "symmetry": "Au (∥ b)", "relative_intensity": 16, "raman_active": false, "kinetic_energy": "Si 59%, F 41%", "motion": "stretches Si–F"}, {"frequency_cm-1": 789, "symmetry": "Bu (⊥ b)", "relative_intensity": 27, "raman_active": false, "kinetic_energy": "Si 59%, F 41%", "motion": "stretches Si–F"}, {"frequency_cm-1": 795, "symmetry": "Bu (⊥ b)", "relative_intensity": 73, "raman_active": false, "kinetic_energy": "Si 60%, F 40%", "motion": "stretches Si–F"}, {"frequency_cm-1": 802, "symmetry": "Au (∥ b)", "relative_intensity": 57, "raman_active": false, "kinetic_energy": "Si 60%, F 40%", "motion": "stretches Si–F"}]}, "structure": {"cell": {"a": 8.318, "b": 9.614, "c": 6.024, "beta": 126.26}, "sites": [["Ag", "4e", 0, 0.1259, 0.25], ["Si", "4c", 0.25, 0.25, 0], ["F", "4e", 0, 0.6926, 0.25], ["F", "8f", 0.1702, 0.095, 0.0164], ["F", "8f", 0.236, 0.3051, 0.2495]], "relaxed_in": "r²SCAN", "starting_structure": "a calculated one from the Alexandria database"}, "ground_state": {"method": "r²SCAN", "program": "dft", "energy_above_hull_meV_per_atom": 20, "magnetic_order": "none"}, "notes_on_the_results": {"notes": ["The Born charges, as means over directions and each element's atoms, are 1.37 for Ag, 3.64 for Si and −1.00 for F. A line's dipole needn't follow from the mean Born charges, since their principal values run from −1.96 to −0.59 for F."]}, "run_times": {"this_property": ["r²SCAN DFPT Γ-point phonons, permittivity and Born charges with their ground state (14 atoms, 48 k-points, further k-points of its own for the field's response): 60 s on 16 vCPUs (Intel Xeon)."]}}